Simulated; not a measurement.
{"series": "Core levels after a step on several surfaces: HfBr₄ binds at X–H and loses Br as HBr", "what_changes": "the surface", "about": "These values are gathered from the members' own records, and the series may have further members that aren't given here. A pair of members is compared in the methods that have both. The methods disagree on it if two put it in opposite orders, each by more than any stated margin, and it's otherwise too close to tell if one is within that margin. Signs are counted likewise. A percentage is null where the mean size is within the margin. Agreement between methods doesn't show that they're right.", "quantities": [{"quantity": "Hf 4f7/2 binding energy from the clean face's vacuum level, in eV", "methods_and_checks": ["Plane-wave PAW DFT in VASP 6.6.1, as the difference of total energies with and without a core hole, corrected on a surface for the hole's periodic images. Each functional takes the same structure, which r²SCAN+rVV10 in our DFT code relaxed, mostly from a learned potential's proposal. Each element's binding energies are tied to one measured line, so the functionals' agreement on their size shows little, and it's their changes between members that test them. The runs have a frozen core, and on our test molecules r²SCAN's 2p shifts of Al, Si, P and S were on average 6 to 7% larger than all-electron PySCF's, by up to 0.6 eV, and some metals' were off by as large a share or more. A small shift whose initial- and final-state parts nearly cancel can be off by a larger one. A member with unlike atoms of an element gives the sort that its note names. Unless the quantity names an element, that atom can be of another element from one member to the next, as the one that binds comes first. Outside metals each face has its own zero, its vacuum level, so a change of binding energy between faces includes that of their potentials, and spectra wouldn't show it as it stands. Members can differ in their site and coverage, and their own records have the known errors."], "members": [{"member": "Si(100)-(2×1), with one H on each dimer atom", "note": "4f7/2 of Hf in Br3Hf, bonded to 3 Br, and to Si of the surface; its own record has a doubt; its sort is unchecked against measurements. Its energy was slow to settle, probably as electrons drifted into a level that the hole pulls down, so every functional's value may include some or all of that transfer.", "r²SCAN": 21.55, "HSE06": 21.58, "PBEsol": 21.22}, {"member": "hydroxylated monoclinic HfO₂(-111), with 2.3 terminal OH and 2.3 bridging OH per nm²", "note": "4f7/2 of Hf in Br3Hf, bonded to 3 Br, and to 3 O of the surface; its own record has a doubt; its sort is unchecked against measurements", "r²SCAN": 21.84, "HSE06": 21.86, "PBEsol": 21.43}, {"member": "hydroxylated α-Al₂O₃(0001), with 15.3 bridging OH per nm²", "note": "4f7/2 of Hf in Br3Hf, bonded to 3 Br, and to 3 O of the surface; its sort is unchecked against measurements", "r²SCAN": 21.03, "HSE06": 21.03, "PBEsol": 20.62}, {"member": "α-cristobalite SiO₂(101) with 4.9 single silanols per nm²", "note": "4f7/2 of Hf in Br3Hf, bonded to 3 Br, and to 2 O of the surface; its sort is unchecked against measurements", "r²SCAN": 23.1, "HSE06": 23.12, "PBEsol": 22.68}, {"member": "β-Si₃N₄(0001) with 6.0 NH₂ and 6.0 NH per nm²", "note": "4f7/2 of Hf in Br3Hf, bonded to 3 Br, and to 4 N of the surface; its own record has a doubt; its sort is unchecked against measurements. Its energy was slow to settle, probably as electrons drifted into a level that the hole pulls down, so every functional's value may include some or all of that transfer.", "r²SCAN": 20.27, "HSE06": 20.26, "PBEsol": 19.87}], "agreement": {"margin": 0.1, "all methods": {"on_each_member's_sign": {"agree": 5, "disagree": 0}, "on_each_pair's_order": {"agree": 10, "disagree": 0}}, "HSE06 against r²SCAN": {"on_each_member's_sign": {"agree": 5, "disagree": 0}, "on_each_pair's_order": {"agree": 10, "disagree": 0}, "mean_difference": 0.012, "mean_absolute_difference_as_percent_of_the_mean_size": 0.1, "mean_absolute_difference_in_changes_between_members_as_percent_of_their_mean_size": 1.5}, "PBEsol against r²SCAN": {"on_each_member's_sign": {"agree": 5, "disagree": 0}, "on_each_pair's_order": {"agree": 10, "disagree": 0}, "mean_difference": -0.394, "mean_absolute_difference_as_percent_of_the_mean_size": 1.8, "mean_absolute_difference_in_changes_between_members_as_percent_of_their_mean_size": 2.9}}}, {"quantity": "Br 3d5/2 binding energy from the clean face's vacuum level, in eV", "methods_and_checks": ["Plane-wave PAW DFT in VASP 6.6.1, as the difference of total energies with and without a core hole, corrected on a surface for the hole's periodic images. Each functional takes the same structure, which r²SCAN+rVV10 in our DFT code relaxed, mostly from a learned potential's proposal. Each element's binding energies are tied to one measured line, so the functionals' agreement on their size shows little, and it's their changes between members that test them. The runs have a frozen core, and on our test molecules r²SCAN's 2p shifts of Al, Si, P and S were on average 6 to 7% larger than all-electron PySCF's, by up to 0.6 eV, and some metals' were off by as large a share or more. A small shift whose initial- and final-state parts nearly cancel can be off by a larger one. A member with unlike atoms of an element gives the sort that its note names. Unless the quantity names an element, that atom can be of another element from one member to the next, as the one that binds comes first. Outside metals each face has its own zero, its vacuum level, so a change of binding energy between faces includes that of their potentials, and spectra wouldn't show it as it stands. Members can differ in their site and coverage, and their own records have the known errors."], "members": [{"member": "Si(100)-(2×1), with one H on each dimer atom", "note": "3d5/2 of Br in Br3Hf, bonded to Hf; its sort is unchecked against measurements", "r²SCAN": 74.66, "HSE06": 74.69, "PBEsol": 74.63}, {"member": "hydroxylated monoclinic HfO₂(-111), with 2.3 terminal OH and 2.3 bridging OH per nm²", "note": "3d5/2 of Br in Br3Hf, bonded to Hf, and to Hf of the surface; the mean of 1 at 73.72 and 1 at 74.09 in r²SCAN; its own record has a doubt; its sort is unchecked against measurements", "r²SCAN": 73.9, "HSE06": 73.94, "PBEsol": 73.93}, {"member": "hydroxylated α-Al₂O₃(0001), with 15.3 bridging OH per nm²", "note": "3d5/2 of Br in Br3Hf, bonded to Hf; the mean of 1 at 72.69 and 2 at 73.06 in r²SCAN; its sort is unchecked against measurements", "r²SCAN": 72.94, "HSE06": 72.94, "PBEsol": 72.98}, {"member": "α-cristobalite SiO₂(101) with 4.9 single silanols per nm²", "note": "3d5/2 of Br in Br3Hf, bonded to Hf; its sort is unchecked against measurements", "r²SCAN": 75.01, "HSE06": 75.04, "PBEsol": 75.02}, {"member": "β-Si₃N₄(0001) with 6.0 NH₂ and 6.0 NH per nm²", "note": "3d5/2 of Br in Br3Hf, bonded to Hf; its sort is unchecked against measurements", "r²SCAN": 72.04, "HSE06": 72.03, "PBEsol": 72.12}], "agreement": {"margin": 0.1, "all methods": {"on_each_member's_sign": {"agree": 5, "disagree": 0}, "on_each_pair's_order": {"agree": 10, "disagree": 0}}, "HSE06 against r²SCAN": {"on_each_member's_sign": {"agree": 5, "disagree": 0}, "on_each_pair's_order": {"agree": 10, "disagree": 0}, "mean_difference": 0.018, "mean_absolute_difference_as_percent_of_the_mean_size": 0.0, "mean_absolute_difference_in_changes_between_members_as_percent_of_their_mean_size": 1.7}, "PBEsol against r²SCAN": {"on_each_member's_sign": {"agree": 5, "disagree": 0}, "on_each_pair's_order": {"agree": 10, "disagree": 0}, "mean_difference": 0.026, "mean_absolute_difference_as_percent_of_the_mean_size": 0.1, "mean_absolute_difference_in_changes_between_members_as_percent_of_their_mean_size": 3.3}}}, {"quantity": "shift from the substrate's own line, of a surface atom that the species has changed, in eV", "methods_and_checks": ["Plane-wave PAW DFT in VASP 6.6.1, as the difference of total energies with and without a core hole, corrected on a surface for the hole's periodic images. Each functional takes the same structure, which r²SCAN+rVV10 in our DFT code relaxed, mostly from a learned potential's proposal. Each element's binding energies are tied to one measured line, so the functionals' agreement on their size shows little, and it's their changes between members that test them. The runs have a frozen core, and on our test molecules r²SCAN's 2p shifts of Al, Si, P and S were on average 6 to 7% larger than all-electron PySCF's, by up to 0.6 eV, and some metals' were off by as large a share or more. A small shift whose initial- and final-state parts nearly cancel can be off by a larger one. A member with unlike atoms of an element gives the sort that its note names. Unless the quantity names an element, that atom can be of another element from one member to the next, as the one that binds comes first. Outside metals each face has its own zero, its vacuum level, so a change of binding energy between faces includes that of their potentials, and spectra wouldn't show it as it stands. Members can differ in their site and coverage, and their own records have the known errors."], "members": [{"member": "Si(100)-(2×1), with one H on each dimer atom", "note": "2p3/2 of surface Si bonded to 3 Si, and to Hf of the species; its sort is unchecked against measurements", "r²SCAN": -0.22, "HSE06": -0.18, "PBEsol": -0.19}, {"member": "hydroxylated monoclinic HfO₂(-111), with 2.3 terminal OH and 2.3 bridging OH per nm²", "note": "1s of surface O bonded to 2 Hf, and to Hf of the species; its own record has a doubt; its sort is unchecked against measurements", "r²SCAN": -0.14, "HSE06": -0.13, "PBEsol": -0.15}, {"member": "hydroxylated α-Al₂O₃(0001), with 15.3 bridging OH per nm²", "note": "1s of surface O bonded to 2 Al, and to Hf of the species; its sort is unchecked against measurements", "r²SCAN": -0.09, "HSE06": -0.07, "PBEsol": -0.08}, {"member": "α-cristobalite SiO₂(101) with 4.9 single silanols per nm²", "note": "1s of surface O bonded to Si, and to Hf of the species; its sort is unchecked against measurements", "r²SCAN": -0.75, "HSE06": -0.75, "PBEsol": -0.7}, {"member": "β-Si₃N₄(0001) with 6.0 NH₂ and 6.0 NH per nm²", "note": "1s of surface N bonded to 2 Si, and to Hf of the species; its sort is unchecked against measurements", "r²SCAN": -0.53, "HSE06": -0.5, "PBEsol": -0.47}], "agreement": {"margin": 0.1, "all methods": {"on_each_member's_sign": {"agree": 4, "disagree": 0, "too_close_to_tell": 1}, "on_each_pair's_order": {"agree": 8, "disagree": 0, "too_close_to_tell": 2}}, "HSE06 against r²SCAN": {"on_each_member's_sign": {"agree": 4, "disagree": 0, "too_close_to_tell": 1}, "on_each_pair's_order": {"agree": 8, "disagree": 0, "too_close_to_tell": 2}, "mean_difference": 0.02, "mean_absolute_difference_as_percent_of_the_mean_size": 5.8, "mean_absolute_difference_in_changes_between_members_as_percent_of_their_mean_size": 5.8}, "PBEsol against r²SCAN": {"on_each_member's_sign": {"agree": 4, "disagree": 0, "too_close_to_tell": 1}, "on_each_pair's_order": {"agree": 8, "disagree": 0, "too_close_to_tell": 2}, "mean_difference": 0.028, "mean_absolute_difference_as_percent_of_the_mean_size": 9.2, "mean_absolute_difference_in_changes_between_members_as_percent_of_their_mean_size": 10.5}}}]}